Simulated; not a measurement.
{"formula": "Ba6TeSe2S3", "space_group": "C2/m", "property": "infrared spectrum", "method": {"name": "r²SCAN+rVV10, from the harmonic vibrations at Γ and the Born charges, with the response to a field in r²SCAN", "program": "dft", "known_error": "In our tests of r²SCAN on 200 measured infrared and Raman lines of 41 crystals, half of the frequencies were within 1.6% and nine in ten within 7%, soft ones worst, but no intensity was compared with a measurement."}, "notes": ["By symmetry, the optical modes are 10Ag + 5Bg, seen in Raman spectra alone; and 6Au + 12Bu, seen in infrared spectra alone.", "Only a few kinds of bond are examined in naming a mode's motion, so it may also stretch others.", "The lines are at their harmonic, transverse frequencies. Stability away from Γ wasn't calculated. Intensities are areas, averaged over directions and for a mole of the formula as it's written. A relative one has the largest as 100, and is null where symmetry forbids the line. Brackets give the direction of the field that is absorbed. Only the main shares of the kinetic energy are given.", "The values leave out spin–orbit coupling.", "The remaining notes are on the crystal's structure and ground state.", "The gap in r²SCAN+rVV10 is typically 20 to 30% too narrow, by our tests.", "With spin–orbit coupling a gap in r²SCAN+rVV10 is usually too narrow, so it needn't be nearer the real one than the gap without."], "caution": "Some of these results are doubtful; see the notes after them.", "values": {"infrared_active_lines": 18, "strongest_line_cm-1": 150, "its_intensity_km_per_mol": 527, "total_intensity_km_per_mol": 3360, "highest_polar_longitudinal_frequency_cm-1": 235, "lines": [{"frequency_cm-1": 46, "symmetry": "Au (∥ b)", "relative_intensity": 0, "raman_active": false, "kinetic_energy": "Ba 64%, Te 25%"}, {"frequency_cm-1": 46, "symmetry": "Bu (⊥ b)", "relative_intensity": 0, "raman_active": false, "kinetic_energy": "Ba 65%, Te 23%"}, {"frequency_cm-1": 50, "symmetry": "Ag", "relative_intensity": null, "raman_active": true, "kinetic_energy": "Ba 74%, Se 20%"}, {"frequency_cm-1": 51, "symmetry": "Bg", "relative_intensity": null, "raman_active": true, "kinetic_energy": "Ba 74%, Se 21%"}, {"frequency_cm-1": 64, "symmetry": "Bu (⊥ b)", "relative_intensity": 1, "raman_active": false, "kinetic_energy": "Ba 71%, Te 22%"}, {"frequency_cm-1": 65, "symmetry": "Ag", "relative_intensity": null, "raman_active": true, "kinetic_energy": "Ba 90%"}, {"frequency_cm-1": 70, "symmetry": "Bg", "relative_intensity": null, "raman_active": true, "kinetic_energy": "Ba 100%"}, {"frequency_cm-1": 70, "symmetry": "Au (∥ b)", "relative_intensity": 0, "raman_active": false, "kinetic_energy": "Ba 98%"}, {"frequency_cm-1": 75, "symmetry": "Ag", "relative_intensity": null, "raman_active": true, "kinetic_energy": "Ba 94%"}, {"frequency_cm-1": 84, "symmetry": "Bg", "relative_intensity": null, "raman_active": true, "kinetic_energy": "Ba 99%"}, {"frequency_cm-1": 96, "symmetry": "Bu (⊥ b)", "relative_intensity": 17, "raman_active": false, "kinetic_energy": "Ba 83%", "motion": "stretches Ba–Se"}, {"frequency_cm-1": 105, "symmetry": "Bu (⊥ b)", "relative_intensity": 25, "raman_active": false, "kinetic_energy": "Ba 55%, Se 38%", "motion": "stretches Ba–Se"}, {"frequency_cm-1": 105, "symmetry": "Au (∥ b)", "relative_intensity": 64, "raman_active": false, "kinetic_energy": "Se 38%, Te 34%, Ba 27%", "motion": "stretches Ba–Se"}, {"frequency_cm-1": 107, "symmetry": "Ag", "relative_intensity": null, "raman_active": true, "kinetic_energy": "Ba 86%", "motion": "stretches Ba–Se"}, {"frequency_cm-1": 108, "symmetry": "Au (∥ b)", "relative_intensity": 9, "raman_active": false, "kinetic_energy": "Se 40%, Te 30%, Ba 29%", "motion": "stretches Ba–Se"}, {"frequency_cm-1": 108, "symmetry": "Bg", "relative_intensity": null, "raman_active": true, "kinetic_energy": "Se 78%, Ba 22%", "motion": "stretches Ba–Se"}, {"frequency_cm-1": 109, "symmetry": "Bu (⊥ b)", "relative_intensity": 40, "raman_active": false, "kinetic_energy": "Ba 48%, Te 30%, Se 20%"}, {"frequency_cm-1": 113, "symmetry": "Ag", "relative_intensity": null, "raman_active": true, "kinetic_energy": "Ba 54%, Se 46%", "motion": "stretches Ba–Se"}, {"frequency_cm-1": 115, "symmetry": "Bu (⊥ b)", "relative_intensity": 80, "raman_active": false, "kinetic_energy": "Se 62%, Ba 28%", "motion": "stretches Ba–Se"}, {"frequency_cm-1": 118, "symmetry": "Ag", "relative_intensity": null, "raman_active": true, "kinetic_energy": "Ba 59%, Se 36%", "motion": "stretches Ba–Se"}, {"frequency_cm-1": 120, "symmetry": "Bu (⊥ b)", "relative_intensity": 38, "raman_active": false, "kinetic_energy": "Te 56%, Ba 42%"}, {"frequency_cm-1": 120, "symmetry": "Ag", "relative_intensity": null, "raman_active": true, "kinetic_energy": "Se 53%, Ba 40%", "motion": "stretches Ba–Se"}, {"frequency_cm-1": 124, "symmetry": "Bu (⊥ b)", "relative_intensity": 5, "raman_active": false, "kinetic_energy": "Ba 54%, Te 28%"}, {"frequency_cm-1": 131, "symmetry": "Ag", "relative_intensity": null, "raman_active": true, "kinetic_energy": "Ba 94%"}, {"frequency_cm-1": 145, "symmetry": "Au (∥ b)", "relative_intensity": 89, "raman_active": false, "kinetic_energy": "S 93%", "motion": "stretches Ba–S"}, {"frequency_cm-1": 147, "symmetry": "Bg", "relative_intensity": null, "raman_active": true, "kinetic_energy": "S 94%", "motion": "stretches Ba–S"}, {"frequency_cm-1": 150, "symmetry": "Bu (⊥ b)", "relative_intensity": 100, "raman_active": false, "kinetic_energy": "S 90%", "motion": "stretches Ba–S"}, {"frequency_cm-1": 173, "symmetry": "Ag", "relative_intensity": null, "raman_active": true, "kinetic_energy": "S 87%", "motion": "stretches Ba–S"}, {"frequency_cm-1": 176, "symmetry": "Bu (⊥ b)", "relative_intensity": 36, "raman_active": false, "kinetic_energy": "S 93%", "motion": "stretches Ba–S"}, {"frequency_cm-1": 177, "symmetry": "Au (∥ b)", "relative_intensity": 49, "raman_active": false, "kinetic_energy": "S 92%", "motion": "stretches Ba–S"}, {"frequency_cm-1": 184, "symmetry": "Bu (⊥ b)", "relative_intensity": 50, "raman_active": false, "kinetic_energy": "S 84%", "motion": "stretches Ba–S"}, {"frequency_cm-1": 196, "symmetry": "Ag", "relative_intensity": null, "raman_active": true, "kinetic_energy": "S 91%", "motion": "stretches Ba–S"}, {"frequency_cm-1": 198, "symmetry": "Bu (⊥ b)", "relative_intensity": 34, "raman_active": false, "kinetic_energy": "S 92%", "motion": "stretches Ba–S"}]}, "structure": {"cell": {"a": 20.253, "b": 4.64, "c": 9.302, "beta": 103.38}, "sites": [["Ba", "4i", 0.1656, 0, 0.5872], ["Ba", "4i", 0.1725, 0, 0.0817], ["Ba", "4i", 0.4982, 0, 0.266], ["Te", "2a", 0, 0, 0], ["Se", "4i", 0.3328, 0, 0.6653], ["S", "2c", 0, 0, 0.5], ["S", "4i", 0.3337, 0, 0.1686]], "relaxed_in": "r²SCAN+rVV10", "starting_structure": "a calculated one from the Alexandria database"}, "ground_state": {"method": "r²SCAN+rVV10", "program": "dft", "energy_above_hull_meV_per_atom": 21, "magnetic_order": "none"}, "notes_on_the_results": {"notes": ["The second strongest line, at 145 cm⁻¹, is 89% as strong as the strongest, so a small error could make them change places.", "The Born charges, as means over directions and each element's atoms, are 2.55 for Ba, −2.35 for Te, −2.50 for Se and −2.66 for S."]}, "run_times": {"this_property": ["r²SCAN+rVV10 finite-difference Γ-point phonons with their ground state (12 atoms, 36 k-points): 2.0 min on 16 vCPUs (Intel Xeon).", "r²SCAN DFPT permittivity and Born charges with their ground state (12 atoms, 36 k-points, further k-points of its own for the field's response): 45 s on 16 vCPUs (AMD EPYC).", "Together these used 45 vCPU-minutes."]}}